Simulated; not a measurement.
{"formula": "HfO2", "space_group": "P4_2/nmc", "property": "a dopant's or impurity's charge states, levels and formation energy", "of": {"defect": "Ca on Hf's site"}, "series": ["Guests on Hf's site in HfO2 (P4_2/nmc)", "Ca on Hf's site in different crystals"], "results": {"r²SCAN": {"method": {"name": "r²SCAN supercell at one k-point, searched from several starting structures in PBEsol, corrected for its size, and set against HSE06's band edges, with the energies of the states that are stable or nearly so from a larger supercell of 144 atoms", "program": "VASP 6.6.1 for the supercells and the alignment of the band edges, and our DFT code for the host's permittivities, gap in HSE06 and competing phases, with our own scripts for the search, the relaxations and the size correction", "known_error": "As it's run here, against 16 measured levels of s and p elements on a site (12 in Si or Ge), this method was 0.09 eV off on average, or 7% of the gap (34% at worst), where guessing mid-gap is 31% off. That passed our mark. It gave no value for 2 more. The tests of the method as it's run here weren't blind: the calculation, and our rules for which values count, were refined after results on those cases had been seen, though nothing was fitted to them. Formation energies were checked only for 8 interstitial 3d metals in Si, and were 0.43 eV (16%) from measured ones on average, and mostly too low.", "formation_energies": "They are VASP's, all lowered by 0.15 eV, which is our DFT code's difference from it on single points at a charge of −2, each with its own elements. That is because VASP's PAW files here are lighter."}, "values": {"host_band_gap_in_HSE06_eV": 6.37, "stable_charges": [0, -2], "further_charges_may_be_stable": true, "transition_levels": [{"charges": "0/-2", "above_valence_band_eV": 1.42, "below_conduction_band_eV": 4.95}], "formation_energy_with_fermi_level_at_valence_band_top_eV": {"0": 2.77, "-2": 5.61}, "formation_energy_with_fermi_level_in_mid_gap_eV": -0.76, "growth_for_these_energies": {"favours_the_defect": "most", "chemical_potentials_from_elements_at_0_K_eV": {"Ca": -5.88, "Hf": -9.07}, "in_equilibrium_with": ["O₂ gas at 1000 K and 1 bar", "solid CaHfO₃ from the Materials Project"]}}, "bader_charges": {"method": "Bader's partition of r²SCAN's density in our DFT code, on VASP's structures and spins, in units of e. They are usually much smaller than formal charges.", "by_the_cell's_charge": {"0": {"guest": 1.6, "atom_that_it_replaces": 2.74, "nearest_neighbours": [{"element": "O", "count": 8, "mean_charge": -1.3, "in_the_perfect_crystal": -1.37}]}, "−2": {"guest": 1.58, "atom_that_it_replaces": 2.74, "nearest_neighbours": [{"element": "O", "count": 8, "mean_charge": -1.39, "in_the_perfect_crystal": -1.37}]}}}, "second_code": {"method": "Our DFT code repeated the stable states in r²SCAN as single points on VASP's structures and spins, with its own PAW files and its own energies of the elements. It then searched each for a lower electronic state, with the spin free and the atoms held. The structures, the band edges, any change in a larger supercell and any hydrogen-like estimate are taken from the first calculation, so those aren't checked.", "levels_above_valence_band": {"(0/−2)": {"VASP_eV": 1.42, "dft_eV": 1.42, "difference_as_percent_of_the_gap": 0.0}}, "formation_energy_from_the_elements_in_mid_gap": {"VASP_eV": 2.58, "dft_eV": 2.43, "difference_as_percent": -5.9}, "search_by_charge": {"0": "It found no state more than 0.05 eV lower.", "−2": "It found no state more than 0.05 eV lower."}}}, "HSE06": {"method": {"name": "HSE06 supercell at one k-point, with the atoms relaxed from where r²SCAN left them after a search in PBEsol, and corrected for its size, with r²SCAN's changes of energy in a larger supercell of 144 atoms", "program": "Our DFT code, after the semilocal runs in VASP 6.6.1, with our own scripts for the search, the relaxations and the size correction", "known_error": "As it's run here, against 18 measured levels of s and p elements on a site (13 in Si or Ge), this method was 0.08 eV off on average, or 9% of the gap (36% at worst), and mostly too high, where guessing mid-gap is 32% off. That passed our mark. The tests of the method as it's run here weren't blind: the calculation, and our rules for which values count, were refined after results on those cases had been seen, though nothing was fitted to them."}, "values": {"host_band_gap_eV": 6.33, "stable_charges": [0, -2], "further_charges_may_be_stable": true, "transition_levels": [{"charges": "0/-2", "above_valence_band_eV": 1.57, "below_conduction_band_eV": 4.77}]}}, "DD-RSH-CAM": {"method": {"name": "DD-RSH-CAM supercell at one k-point, with the atoms relaxed from where r²SCAN left them after a search in PBEsol, and corrected for its size, with r²SCAN's changes of energy in a larger supercell of 144 atoms", "program": "Our DFT code, after the semilocal runs in VASP 6.6.1, with our own scripts for the search, the relaxations and the size correction", "known_error": "As it's run here, against 16 measured levels of s and p elements on a site (13 in Si or Ge), this method was 0.10 eV off on average, or 10% of the gap (42% at worst), and mostly too high, where guessing mid-gap is 31% off. That passed our mark. It gave no value for 2 more. The tests of the method as it's run here weren't blind: the calculation, and our rules for which values count, were refined after results on those cases had been seen, though nothing was fitted to them."}, "values": {"host_band_gap_eV": 7.35, "stable_charges": [0, -2], "further_charges_may_be_stable": true, "transition_levels": [{"charges": "0/-2", "above_valence_band_eV": 2.24, "below_conduction_band_eV": 5.11}]}}}, "formation_energy_from_the_elements_in_mid_gap": {"about": "The guest comes from its element at 0 K, and any atom that it replaces returns to its own, so no compound limits their chemical potentials. The Fermi level is in the middle of HSE06's gap, and each method has its own lowest charge there. The elements have r²SCAN's structures and magnetic orders in each method, but for weak moments and moves worth under 0.05 eV, and any change that r²SCAN found in a larger supercell is added in each. Unless it's noted otherwise, the r²SCAN and rev-vdW-DF2 values are VASP's, shifted by our DFT code's difference from it on single points in r²SCAN. The HSE06 value comes from the same code and supercells as its levels, with no dispersion forces. The rev-vdW-DF2 value comes from single points in VASP on r²SCAN's structures and spins, at each charge within 0.5 eV of the lowest in r²SCAN. HSE06's and rev-vdW-DF2's formation energies haven't been checked against measurements. HSE06's value rests on elemental Hf, and a hybrid is poorly suited to a metal with partly filled d bands.", "r²SCAN": {"program": "VASP, shifted towards our DFT code", "charge": -2, "energy_eV": 2.43}, "HSE06": {"program": "our DFT code", "charge": -2, "energy_eV": 2.74, "by_charge_with_fermi_level_at_valence_band_top_eV": {"0": 5.94, "−2": 9.08}}, "rev-vdW-DF2": {"program": "VASP, shifted towards our DFT code", "charge": -2, "energy_eV": 2.14}, "agreement": {"on_the_sign": "they agree", "spread_eV": 0.6, "spread_as_percent_of_the_mean_size": 25}}, "explaining_quantities": {"about": "These are for the first supercell, and the charges that came out stable, except those whose energy is only an estimate. Each functional relaxes from the last one's structure, and stops once it's predicted to gain under 8 meV more (16 in r²SCAN, after its first step), so distances may be a few hundredths of an Å off its own minimum, or still the last one's. One k-point can split bonds that should be equal, by as much as 6% for a soft centre in a narrow gap, and so a splitting of that size doesn't show a real distortion. A guest's move off its site may be false too. Orbitals are Kohn–Sham ones at the supercell's one k-point, which misses the band edges, and count from that functional's own valence-band top with no correction for the cell's charge, so they aren't transition levels. The nearest atoms needn't all be bonded.", "host_band_edges_on_r²SCAN's_structure_with_the_mean_potentials_aligned": {"r²SCAN": {"valence_band_top_eV": 0.0, "conduction_band_bottom_eV": 5.25}, "HSE06": {"valence_band_top_eV": -0.68, "conduction_band_bottom_eV": 5.68}}, "host_static_permittivity_in_r²SCAN_principal_values": [16.7, 175.3, 175.3], "r²SCAN": {"moments_and_shares": "within VASP's atomic spheres", "nearest_atoms_of_the_replaced_atom_Å": {"O": [2.05, 2.05, 2.05, 2.05, 2.39, 2.39, 2.39, 2.39]}, "by_charge": {"0": {"nearest_atoms_Å": {"O": [2.28, 2.3, 2.31, 2.41, 2.43, 2.44, 2.65]}, "guest_off_its_site_Å": 0.12, "largest_move_of_a_host_atom_Å": 1.16, "the_cell's_moment_μB": 0, "highest_filled_orbital": {"eV": 0.0, "percent_on_the_guest": 0}, "lowest_empty_orbital": {"eV": 4.26, "percent_on_the_guest": 1}}, "-2": {"no_atom_moved_in_this_functional": true, "nearest_atoms_Å": {"O": [2.28, 2.28, 2.29, 2.47, 2.47, 2.47, 2.5]}, "guest_off_its_site_Å": 0.02, "largest_move_of_a_host_atom_Å": 0.28, "the_cell's_moment_μB": 0, "highest_filled_orbital": {"eV": -0.05, "percent_on_the_guest": 0}, "lowest_empty_orbital": {"eV": 5.4, "percent_on_the_guest": 0}}}}, "HSE06": {"moments_and_shares": "Hirshfeld's and Voronoi's, in our DFT code", "nearest_atoms_of_the_replaced_atom_Å": {"O": [2.06, 2.06, 2.06, 2.07, 2.38, 2.38, 2.38, 2.38]}, "by_charge": {"0": {"nearest_atoms_Å": {"O": [2.29, 2.31, 2.4, 2.42, 2.43, 2.62]}, "guest_off_its_site_Å": 0.11, "largest_move_of_a_host_atom_Å": 1.2, "the_cell's_moment_μB": 0, "highest_filled_orbital": {"eV": -0.02, "percent_on_the_guest": 0}, "lowest_empty_orbital": {"eV": 6.08, "percent_on_the_guest": 1}}, "-2": {"nearest_atoms_Å": {"O": [2.28, 2.28, 2.28, 2.29, 2.45, 2.45, 2.45, 2.47]}, "guest_off_its_site_Å": 0.02, "largest_move_of_a_host_atom_Å": 0.27, "the_cell's_moment_μB": 0, "highest_filled_orbital": {"eV": -0.03, "percent_on_the_guest": 0}, "lowest_empty_orbital": {"eV": 6.56, "percent_on_the_guest": 1}}}}, "DD-RSH-CAM": {"moments_and_shares": "Hirshfeld's and Voronoi's, in our DFT code", "nearest_atoms_of_the_replaced_atom_Å": {"O": [2.06, 2.06, 2.06, 2.06, 2.38, 2.38, 2.38, 2.39]}, "by_charge": {"0": {"nearest_atoms_Å": {"O": [2.29, 2.31, 2.41, 2.43, 2.44, 2.62]}, "guest_off_its_site_Å": 0.1, "largest_move_of_a_host_atom_Å": 1.21, "the_cell's_moment_μB": 0, "highest_filled_orbital": {"eV": -0.04, "percent_on_the_guest": 0}, "lowest_empty_orbital": {"eV": 7.24, "percent_on_the_guest": 1}}, "-2": {"nearest_atoms_Å": {"O": [2.28, 2.28, 2.29, 2.3, 2.45, 2.45, 2.46, 2.48]}, "guest_off_its_site_Å": 0.02, "largest_move_of_a_host_atom_Å": 0.27, "the_cell's_moment_μB": 0, "highest_filled_orbital": {"eV": -0.03, "percent_on_the_guest": 0}, "lowest_empty_orbital": {"eV": 7.59, "percent_on_the_guest": 1}}}}}, "structure": {"host": {"relaxed_in": "r²SCAN", "relaxed_by": "our DFT code", "origin_choice": 2, "cell": {"a": 3.576, "c": 5.202}, "sites": [["Hf", "2a", 0.75, 0.25, 0.75], ["O", "4d", 0.25, 0.25, 0.0538]], "starting_structure": "a calculated one from the Materials Project"}, "defect_in_r²SCAN": {"supercell_vectors_Å": [[3.576, 7.153, -5.202], [3.576, 7.153, 5.202], [7.153, -3.576, -5.202]], "the_16_nearest_atoms_from_the_guest_by_charge_Å": {"0": [["O", -2.03, -0.07, -1.02], ["O", -0.18, 1.93, 1.2], ["O", -0.14, -1.94, 1.22], ["O", 1.95, 0.05, -1.24], ["O", 1.86, -0.09, 1.53], ["O", -0.09, -1.88, -1.54], ["O", -0.04, 1.89, -1.55], ["O", -2.09, 0.03, 1.63], ["O", -2.06, -0.08, -2.5], ["Hf", 1.55, 1.64, 2.64], ["Hf", 1.67, -1.65, -2.57], ["Hf", -0.12, -3.5, -0.01], ["Hf", 3.5, -0.17, 0.06], ["Hf", -0.08, 3.54, -0.04], ["Hf", 1.73, -1.91, 2.55], ["Hf", 1.68, 1.8, -2.7]], "-2": [["O", 0.0, -1.95, 1.17], ["O", -0.03, 1.95, 1.18], ["O", -1.95, -0.01, -1.17], ["O", 1.96, 0.01, -1.19], ["O", 0.02, 1.88, -1.59], ["O", -0.02, -1.89, -1.59], ["O", 1.89, 0.01, 1.59], ["O", -1.91, -0.02, 1.61], ["Hf", 3.53, -0.06, 0.04], ["Hf", 0.01, 3.54, -0.05], ["Hf", -3.54, 0.03, 0.04], ["Hf", -0.02, -3.55, -0.04], ["Hf", -1.77, 1.72, -2.59], ["Hf", 1.76, -1.75, -2.6], ["Hf", 1.67, 1.78, 2.66], ["Hf", 1.81, -1.83, 2.53]]}}}, "notes": {"on all the methods": ["Charges from 0 to −2 were calculated, in a supercell of 60 atoms whose images lie 9.5 Å apart. There, at one mean-value k-point, away from Γ, VASP relaxed 57 defect structures with PBEsol, and then, with r²SCAN, the best at each charge that the defect held. A relaxation stops, often at its first step in the second functional, once it is predicted to gain under 4 meV more in the first or 8 meV in the second (16 after its first step), and that gain is counted. One that runs out of steps may have up to 50 meV left. The size correction (after Kumagai and Oba) uses a static permittivity of 17 to 175 by axis. Of the structures in PBEsol, 28 began from random distortions, at charges of 0, −1 and −2, and 21 of these came to no usable end. Where PBEsol left other forms near the best there, the lowest few were relaxed in r²SCAN too. Next, two in PBEsol began from the best structure of a nearby charge, which led to a lower state at a charge of 0. Last, at 0, ten in PBEsol began with two of the host's O atoms joined. That stage, with its finds carried to nearby charges, lowered the first supercell's own state by 0.67 eV at 0.", "No run was made at a positive charge, since the search stops where PBEsol shows no level of the defect's own for more holes, so such a state isn't ruled out.", "This Ca has no valence electron left to give once the defect's charge is −2, so at 0 the further holes are on the host's atoms.", "Only the nearest neighbours are listed, so longer bonds may be left out.", "Every value leaves out spin–orbit coupling, which in r²SCAN hardly changes the host's gap.", "The host was relaxed with its symmetry kept. On a coarser k-mesh that both codes took, VASP's gap with the supercell's PAW files differs from our DFT code's in HSE06 by −0.059 eV (−0.9%), and in DD-RSH-CAM by −0.156 eV (−2.1%). The conduction-band bottom is set by our DFT code's gap, so depths below it from VASP's cells would change by as much against VASP's own.", "DD-RSH-CAM's share of exact exchange comes from the electronic permittivity in r²SCAN, and wasn't made self-consistent. Fitted to the screening in the random-phase approximation on r²SCAN's bands, its inverse range is 1.53 Å⁻¹.", "The search can still miss a lower structure. In 91 settled defects of a random sample, twelve further random starting structures at each charge that they held lowered the least energy at some Fermi level by over 0.1 eV in 11, in r²SCAN's first supercell. The median of those falls was 0.4 eV (17% of the gap), and the largest 1.9 eV. Counting unstable charges too, 27 of 424 states fell by over 0.1 eV. This record's values include no such further random structures.", "To scale any error here, 0.1 eV is 1.6% of this crystal's gap in HSE06. The tests and other runs of ours that the methods' notes cite mostly used earlier builds of the programs."], "on r²SCAN": ["Aligned by the mean electrostatic potential, HSE06's valence-band top lies 0.68 eV below r²SCAN's, and its conduction-band bottom 0.43 eV above r²SCAN's, whose gap is 5.25 eV with the supercell's settings. Unless it is said below, a deep level stays put while those edges move, so its depth changes by that edge's shift.", "With r²SCAN, VASP also relaxed the states that are stable or nearly so in a larger supercell, of 144 atoms whose images lie 12.6 Å apart, and corrected them likewise. That changed their energies by +0.10 eV at 0, +0.04 eV at −1, +0.11 eV at −1 with the hole trapped and +0.10 eV at −2. The results include those changes, while the structures and the relaxation that follows a capture are the first cell's. Any other charge takes the change of the nearest one that was repeated without a trapped carrier. Counting from the valence-band top, the first cell alone gave (0/−2) at 1.42 eV.", "The level (0/−2) takes more than one electron at once (negative U), and there the charge −1 lies 0.43 eV higher with its hole self-trapped (and its self-interaction taken out).", "The following capture's numbers are only for information, and aren't settled, since one of its two states is never stable. At a charge of −1 the defect can capture an electron from the conduction-band bottom, which frees 5.38 eV. The atoms then move, by 4.1 amu^½ Å in mass-weighted distance, and give 1.61 eV to phonons, so the emission peaks at 3.77 eV. Of that relaxation, 0.45 eV is the correction for the cell's size, mostly for the ions' polarisation beyond it. The motion and its forces are only those within the cell. By the forces that set off that motion, the phonons' mean energy is 53 meV, and so the Huang–Rhys factor is 30. That makes the band 0.69 eV wide at half its height in the cold, and 0.78 eV at 300 K. The two states' parabolas cross 2.2 eV up, which is the classical barrier to capture without light. Any error in HSE06's gap passes into these energies. This capture is at the level (−1/−2), 0.99 eV above the valence-band top and 5.38 eV below the conduction-band bottom. That isn't among the levels above, since the state at a charge of −1 misses being stable by 0.43 eV where it comes nearest. In that state the hole traps itself. It is shared by two O, which close from 2.61 to 2.23 Å and hold 43% and 36% of its orbital.", "With the Fermi level at the valence-band top, the formation energy is 4.62 eV at a charge of −1. By these runs that charge is never stable.", "O₂ is taken as no richer than at 1000 K and 1 bar, and all else is at 0 K. With the Fermi level less than 3.56 eV below the conduction-band bottom its energy is below zero, so it would form until it had pushed the Fermi level back.", "HSE06 often makes so wide a gap too narrow, by a few tenths of an eV or, in the widest, by over 2 eV, so levels may lie further from one edge or both than is given, and one just inside the true gap may be missed. The edges' error also passes into the formation energies of charged states, and of those with a shallow or localised carrier.", "The chemical potentials rest on energies at 0 K in r²SCAN, by our DFT code, of the elements, the host and any competing phases, each relaxed within its symmetry and searched for lower magnetic states in small cells. Those phases were picked from lists of known and predicted crystals by earlier calculations and learned potentials' estimates, so one may have been missed. Unmeasured cells that seem to be only the host with a little of the guest weren't counted.", "The potentials depend on a compound of which our lists have no measured structure. If it isn't really so stable, the defect would usually cost less.", "By these energies, which may misrank them, this crystal lies at least 48 meV per atom above another form of its formula. Competing phases that are at least four fifths that formula were raised by as much for that part of their atoms, or that difference would count many times over.", "Between the charges 0 and −2 this Ca's Bader charge changes by only 0.02 e, so the carriers that make that difference probably lie mostly on the host's atoms."], "on HSE06": ["Our DFT code then relaxed the perfect cell and four of the defect's structures in HSE06, on the same lattice. The perfect cell's atoms moved by up to 0.02 Å, which gained 0.04 eV, and the defect's structures were given the same moves beforehand. The valence-band top and the gap of 6.33 eV are HSE06's by our DFT code for the crystal's own cell, whose atoms were relaxed likewise, but on a k-mesh and with its symmetry kept. That narrowed the gap by 0.03 eV.", "At each structure's end our DFT code searched for a lower electronic state, with the net spin free. The atoms were held in that search, so it can miss a state that is lower only once they have moved. For the states that count it found none more than 0.03 eV lower.", "With r²SCAN, VASP also relaxed the states that are stable or nearly so in a larger supercell, of 144 atoms whose images lie 12.6 Å apart, and corrected them likewise. That changed their energies by +0.10 eV at 0, +0.11 eV at −1 and +0.10 eV at −2. HSE06 wasn't run in that cell, and its energies at those charges are given the same changes. Any other charge takes the change of the nearest one that was repeated without a trapped carrier. Where its own hole is spread and not trapped, that state takes the change of the one without it.", "As the Fermi level rises through the gap, the defect's charge goes from 0 to −2. (0/−2) lies 1.57 eV above the valence-band top and 4.77 eV below the conduction-band bottom. It takes more than one electron at once (negative U), and there the charge −1 lies 0.80 eV higher. No positive state was found to be stable in the gap.", "Counting from the valence-band top, the study from r²SCAN's energies, in HSE06's gap of 6.37 eV on r²SCAN's structure, has (0/−2) at 1.42 eV.", "At a charge of −2, it has 8 O at 2.28 to 2.47 Å, where Hf had 8 O at 2.07 to 2.38 Å.", "The defect's own relaxation in HSE06 gained 0.06 eV at 0, 0.04 eV at −1 and 0.01 eV at −2.", "HSE06 often makes so wide a gap too narrow, by a few tenths of an eV or, in the widest, by over 2 eV, so levels may lie further from one edge or both than is given, and one just inside the true gap may be missed."], "on DD-RSH-CAM": ["Our DFT code then relaxed the perfect cell and four of the defect's structures in DD-RSH-CAM, on the same lattice. The perfect cell's atoms moved by up to 0.02 Å, which gained 0.02 eV, and the defect's structures were given the same moves beforehand. The valence-band top and the gap of 7.35 eV are DD-RSH-CAM's by our DFT code for the crystal's own cell, whose atoms were relaxed likewise, but on a k-mesh and with its symmetry kept. That narrowed the gap by 0.01 eV. DD-RSH-CAM's share of exact exchange falls from 100% at short range to 21% at long range, which is the inverse of the crystal's electronic permittivity, and is half way between at 0.3 Å. Where a band edge is made of d levels whose shell isn't full, DD-RSH-CAM's gap can be far too wide: by 1 to 3 eV in the monoxides from MnO to NiO (Liu et al., 2020, J. Phys.: Condens. Matter 32, 015502). In our tests it is 0.7 eV too wide in TiO₂, whose shell is empty, and in LiCoO₂, whose cobalt has no moment, it is 6.5 eV where HSE06 gives 4.2.", "At each structure's end our DFT code searched for a lower electronic state, with the net spin free. The atoms were held in that search, so it can miss a state that is lower only once they have moved. For the states that count it found none more than 0.03 eV lower.", "With r²SCAN, VASP also relaxed the states that are stable or nearly so in a larger supercell, of 144 atoms whose images lie 12.6 Å apart, and corrected them likewise. That changed their energies by +0.10 eV at 0, +0.11 eV at −1 and +0.10 eV at −2. DD-RSH-CAM wasn't run in that cell, and its energies at those charges are given the same changes. Any other charge takes the change of the nearest one that was repeated without a trapped carrier. Where its own hole is spread and not trapped, that state takes the change of the one without it.", "As the Fermi level rises through the gap, the defect's charge goes from 0 to −2. (0/−2) lies 2.24 eV above the valence-band top and 5.11 eV below the conduction-band bottom. It takes more than one electron at once (negative U), and there the charge −1 lies 0.75 eV higher. No positive state was found to be stable in the gap.", "Counting from the valence-band top, the study from r²SCAN's energies, in HSE06's gap of 6.4 eV, has (0/−2) at 1.42 eV. That puts (0/−2) 4.95 eV below HSE06's conduction-band bottom.", "At a charge of −2, it has 8 O at 2.28 to 2.48 Å, where Hf had 8 O at 2.07 to 2.38 Å.", "The defect's own relaxation in DD-RSH-CAM gained 0.08 eV at 0, 0.06 eV at −1 and 0.01 eV at −2."]}, "run_times": ["HSE06 single point, with a search for lower states, in our DFT code (60 atoms): 285 s on 8 vCPUs (AMD EPYC).", "HSE06 relaxation, with a search for lower states, in our DFT code, 5 runs (60 atoms): 189 to 928 s each on 8 vCPUs (AMD EPYC, Intel Xeon).", "HSE06 band edges of the host in our DFT code (6 atoms): 10 s on 16 vCPUs (AMD EPYC).", "HSE06 relaxation of the host's own cell in our DFT code (6 atoms): 26 s on 8 vCPUs (Intel Xeon).", "HSE06 band edges of the host in our DFT code (6 atoms): 33 s on 8 vCPUs (Intel Xeon).", "DD-RSH-CAM single point, with a search for lower states, in our DFT code (60 atoms): 470 s on 8 vCPUs (AMD EPYC).", "DD-RSH-CAM relaxation, with a search for lower states, in our DFT code, 5 runs (60 atoms): 292 to 1,236 s each on 8 vCPUs (AMD EPYC).", "DD-RSH-CAM band edges of the host in our DFT code (6 atoms): 11 s on 16 vCPUs (AMD EPYC).", "DD-RSH-CAM relaxation of the host's own cell in our DFT code (6 atoms): 35 s on 8 vCPUs (AMD EPYC).", "DD-RSH-CAM band edges of the host in our DFT code (6 atoms): 24 s on 8 vCPUs (AMD EPYC).", "HSE06 single point of a reference in our DFT code, 2 runs (1 to 2 atoms): 13 to 61 s each on 8 vCPUs (AMD EPYC).", "r²SCAN single point, with a search for lower states, in our DFT code, 3 runs (60 atoms): 38 to 56 s each on 8 vCPUs (AMD EPYC).", "r²SCAN single point of a reference in our DFT code, 2 runs (1 to 2 atoms): 3 to 7 s each on 8 vCPUs (AMD EPYC)."]}